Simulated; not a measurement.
{"formula": "PaOICl", "space_group": "R3m", "property": "one free layer's structure and bands, and the energy to peel it off the crystal", "method": {"name": "r²SCAN+rVV10", "program": "dft", "known_error": "Layers with moments or a Hubbard U are all but untested against measurement, and in our tests of r²SCAN+rVV10 on others its exfoliation energies lay within the wide scatter of measurements for three crystals and 35% under the one measurement for a fourth, and of gapless layers only graphene has been compared, whose work function it put 0.3 eV too low."}, "notes": ["The layer is polar, so its work functions are for its lower face and then its upper one, by the heights in its structure.", "The layer's values leave out spin–orbit coupling.", "The free layer keeps the order of spins that it has within the crystal, and no other was tried.", "Without a Hubbard U, r²SCAN can turn an insulating oxide or halide with moments into a metal, so the real layer may have a gap.", "With f moments and little or no gap, the free layer can settle with other f orbitals filled than the crystal has, which isn't checked directly, and which probably made an exfoliation energy about 75% too large in one test.", "The shortest contact between the crystal's layers is I–Cl.", "The layer was relaxed with about 14 Å of vacuum between its images, keeping its symmetry, and wasn't tested for distortions or unstable vibrations. Its cell is converged to about 0.3% by its stress, with any steps made between relaxations in fixed cells.", "The space group and the ground state are the bulk crystal's, as are the sizes of the errors in the later notes, though their warnings about the method hold for the layer too.", "The remaining notes are on the crystal's structure and ground state.", "Few compounds of Pa have been made, so a missing competing phase is likelier than usual.", "A partly filled 5f shell has several states in r²SCAN, and a calculation can end in one that is up to 0.1 eV per atom above the lowest, with another gap and another ranking of the magnetic orders.", "r²SCAN+rVV10 can give a metal moments that are too large, or that the real one lacks, and can choose the wrong order."], "caution": "The crystal's structure or ground state is in some doubt; see the notes after the results.", "structure": {"free_layer": {"layer_group_in_its_standard_setting": "p3m1", "cell": {"a": 3.856, "b": 3.856, "gamma": 120.0}, "columns": ["element", "x", "y", "height_Å", "moment_within_its_sphere_μB"], "atoms": [["Pa", 0.3333, 0.6667, 0.219, 0.65], ["O", 0.6667, 0.3333, 0.211, -0.03], ["I", 0.0, 0.0, -2.172, -0.01], ["Cl", 0.0, 0.0, 2.172, 0.01]], "relaxed_in": "r²SCAN+rVV10"}, "bulk_crystal": {"cell": {"a": 3.856, "c": 22.604}, "sites": [["Pa", "3a", 0, 0, 0], ["O", "3a", 0, 0, 0.3336], ["I", "3a", 0, 0, 0.5615], ["Cl", "3a", 0, 0, 0.7536]], "relaxed_in": "r²SCAN+rVV10", "starting_structure": "a calculated one from the Alexandria database"}}, "values": {"exfoliation_energy_meV_per_Å2": 15.9, "exfoliation_energy_meV_per_atom": 51, "layer_band_gap_eV": 0.0, "layer_gap_of_one_spin_eV": 2.09, "layer_work_function_eV": [4.47, 4.96], "layer_step_in_vacuum_level_eV": 0.48, "layer_magnetic_order": "ferromagnetic", "layer_net_moment_μB_per_formula_unit": 1.0, "layer_thickness_between_outermost_nuclei_Å": 4.34, "layer_strain_when_freed_percent": 0.0, "layer_spacing_in_the_crystal_Å": 7.53, "shortest_contact_between_layers_Å": 3.89}, "ground_state": {"method": "r²SCAN+rVV10", "program": "dft", "energy_above_hull_meV_per_atom": 18, "magnetic_order": "ferromagnetic", "kind_of_order_is_decided_in_this_method": false}, "notes_on_the_results": {"notes": ["The layer's bands touch or nearly do, so in this method any gap is under 0.05 eV.", "Those are one spin's bands, and the other spin has a gap.", "The remaining notes are on the crystal's structure and ground state.", "The ground state's moments on protactinium are the spins alone, without the orbital moments that spin–orbit coupling brings. The real moments on protactinium, and their order, may be quite different, or they may vanish.", "The magnetic order is undecided, since the lowest states are too close to rank with confidence.", "r²SCAN puts the filled 5f levels of protactinium too high and the empty ones too low, which can close a gap, and then makes its magnetic order unreliable. Such salts are usually insulators, so the real crystal may well have a gap.", "Spin–orbit coupling takes the ground state's density of states at the Fermi level from 0.05 to 0.10 per eV per atom."]}, "run_times": {"this_property": ["r²SCAN+rVV10 single point, 4 runs (4 atoms, 2,025 k-points, spin-polarised): 31 to 53 s each on 16 vCPUs (Intel Xeon), summing to 2.8 min.", "r²SCAN+rVV10 single point, 2 runs (4 atoms, 225 k-points, spin-polarised, cell with vacuum): 26 to 27 s each on 4 vCPUs (Intel Xeon).", "r²SCAN+rVV10 relaxation in a fixed cell, 2 runs (4 atoms, 225 k-points, spin-polarised, cell with vacuum): 16 s (6 steps) and 16 s (5 steps) on 16 vCPUs (Intel Xeon).", "r²SCAN+rVV10 single point with band energies, 2 runs (4 atoms, 225 k-points, spin-polarised, cell with vacuum): 22 s (bands at 116 k-points) and 43 s (bands at 339 k-points) on 16 vCPUs (Intel Xeon).", "r²SCAN+rVV10 single point with band energies, 2 runs (4 atoms, 225 k-points, bands at 8 k-points, spin-polarised, cell with vacuum): 23 to 25 s each on 4 vCPUs (Intel Xeon).", "Together these used 77 vCPU-minutes."]}}